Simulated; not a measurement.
{"property": "adsorption energy", "adsorbate": "NF3", "adsorbate_name": "nitrogen trifluoride", "adsorbate_formula": "F3N", "surface": "W(110), with half a layer of O in threefold hollows (2×1)", "series": ["Adsorption of fluorinating gases on W(110), with half a layer of O in threefold hollows (2×1), changing the gas", "Adsorption of the compounds MF3 on W(110), with half a layer of O in threefold hollows (2×1), changing the central atom M", "Adsorption of NF3 on metals with adsorbed O, changing the metal, with its usual cover of O"], "definition": "The energy of the slab with one adsorbate, less those of the relaxed clean slab and the free adsorbate, so that a negative one means binding. It has no zero-point, thermal or spin–orbit term.", "method": "Plane-wave PAW DFT, with a dipole correction and Gaussian smearing of 0.2 eV, extrapolated to none. r²SCAN+rVV10 relaxed the slabs at a cutoff of 570 eV with a Γ-centred 3×3 mesh. rev-vdW-DF2 and vdW-DF2 each relaxed the lowest structure and its references again, with no search of its own (so a looser form may be lower in it) and with the slab scaled to its own lattice, at 510 eV (570 for vdW-DF2). The free adsorbate is in a box, at Γ with 0.01 eV of smearing. The DFT code's cutoffs are the middle of a smooth edge, and its single points have its search for lower electronic states. The slab's runs have no spin.", "slab": "The slab was cut from the bulk crystal, with 4 atomic layers. The lowest 2 are held at the bulk's places. Its cell has 64 W and 8 O, and one adsorbate on one side, which is 0.88 per nm².", "search": "The learned potential PET-MAD with D3 and another learned potential proposed poses from 208 starts and 48 further moves. DFT took a few steps in 13 trials, and went on to relax 5. The search was for the whole molecule, and didn't look for its reactions, whose products may lie much lower. Starts were put in contact, so a barrier may lie between the gas and a structure here.", "known_errors": "This sort of face wasn't checked against measurements. On others r²SCAN+rVV10 mostly bound small adsorbates too strongly, with mean errors of 23% for atoms, radicals and CO on bare metals, 31% for other molecules there and 41% on bare conducting compounds. Against the RPA on its own structures, on Cu, Ru, Mo and TiN, r²SCAN+rVV10 bound molecules more strongly by 0.42 eV on average (44%, in 38 cases), and atoms and radicals by 0.45 eV (12%, in 17). rev-vdW-DF2 did so by 21% and 13%. In 70 random cases, two searches that were at least as thorough as this one differed by over 0.05 eV in five (by up to 1.2 eV, or about 50%), and in a sixth only one of them found a minimum with the molecule whole. So a lower structure is missed in a few per cent or more. In 25 cases, 1.3 to 2 times the area moved the energy by 0.02 eV on average (1%), and 0.19 at most. On ten metallic faces two more held layers moved CO's and O's energies by 0.06 eV on average (2%), and by 0.13 at most.", "adsorption_energy_eV": {"r²SCAN+rVV10": -0.29, "rev-vdW-DF2": -0.19, "vdW-DF2": -0.19}, "agreement": "The 3 functionals agree on the sign. They span 0.10 eV, or 34% of r²SCAN+rVV10's value.", "lower_product_from_another_start": {"about": "So in r²SCAN+rVV10 the whole adsorbate is at best metastable. The barrier to this wasn't calculated and may be high, and other products may lie lower.", "binding": "It is split into N (bonded to the surface's W) and 3 × F (bonded to the surface's W). Within the adsorbate 3 F–N bonds opened. Within the slab 2 W–O bonds opened and 2 W–O bonds formed.", "energy_from_the_same_zero_eV": {"r²SCAN+rVV10": -10.64, "rev-vdW-DF2": -9.88, "vdW-DF2": -9.88}}, "in_r²SCAN+rVV10": {"geometry": {"about": "A bond here is a distance within 0.4 Å of the sum of two covalent radii, or 0.3 Å with H, and a partial one within about 0.7 Å.", "binding": "Its N is near enough to the surface's W for a long or partial bond.", "bonds_to_the_surface": {"adsorbate N (which had bonds to 3 F) to surface W (which had 1 O among its neighbours)": {"ang": [2.83], "bond_index_ICOBI": [0.08]}}, "height_of_its_lowest_N_over_the_outermost_O_ang": 1.65, "its_most_changed_bonds_free_and_adsorbed_ang": {"F–N": [[1.381, 1.371], [1.381, 1.375], [1.381, 1.377]]}, "angles_free_and_adsorbed_deg": {"at its bonded N": [[101.6, 101.6, 101.6], [102.3, 102.4, 102.5]]}, "largest_move_in_the_slab_but_for_H_ang": {"O": 0.06}, "shortest_distance_to_its_periodic_images_ang": 8.82}, "parts_of_the_energy_eV": {"straining_the_slab": 0.03, "straining_the_adsorbate": 0.01, "joining_the_two_in_those_shapes": -0.33}, "rVV10's_term_within_the_whole_eV": -0.24, "bader_charges_e": {"net_on_the_adsorbate's_atoms": -0.02, "at_its_closest_bonds_before_and_after": {"adsorbate N (which had bonds to 3 F)": [0.88, 0.82], "surface W (which had 1 O among its neighbours)": [0.38, 0.42]}}, "dipole_of_the_free_adsorbate_debye": 0.22, "work_function_clean_and_covered_eV": [5.13, 4.96], "d_band_centre_of_the_clean_site_from_the_fermi_level_eV": {"W": -0.18}, "vibrations": {"about": "Harmonic and unscaled. The slab is fixed. Modes against the surface are rough, and those under 100 cm⁻¹ aren't listed.", "free_per_cm": [1048, 856, 853, 647, 484, 484], "adsorbed_per_cm": [1016, 866, 853, 651, 489, 489, 128, 111], "change_of_zero_point_energy_on_adsorption_eV": 0.02}, "structure": {"about": "In Å, from the slab's nearest atom, with z along the outward normal.", "cell_ang": [[10.951, 0.0, 0.0], [-3.65, 10.325, 0.0], [0.0, 0.0, 25.0]], "adsorbate": ["N -1.87 -1.03 1.65", "F -0.83 -1.59 2.35", "F -1.95 0.23 2.20", "F -2.96 -1.66 2.19"], "nearest_atoms_of_the_slab": ["O 0.00 0.00 0.00", "W -1.50 -0.87 -1.15", "O -4.61 -2.61 0.00", "O 0.86 -2.61 0.00", "O -0.96 2.55 0.00", "W -4.12 -0.96 -1.15", "W -2.39 1.73 -1.19", "O -5.52 -0.03 0.00", "W -3.20 -3.54 -1.14", "W -0.57 -3.44 -1.19"]}}, "as_the_other_functionals_relaxed_it": {"rev-vdW-DF2": {"lattice_longer_by_percent": 0.3, "binding": "No atom of it is within bonding distance of the surface, and it has no ordinary hydrogen bond.", "distance_from_its_N_to_W_ang": 3.25}, "vdW-DF2": {"lattice_longer_by_percent": 2.7, "binding": "No atom of it is within bonding distance of the surface, and it has no ordinary hydrogen bond.", "distance_from_its_N_to_W_ang": 3.42}}, "orbital_levels_from_the_vacuum_eV": {"about": "An empty level within 1.2 eV of the vacuum is left out.", "r²SCAN+rVV10": {"free_adsorbate": {"highest_filled": -9.03}}}, "runs_below": "They are those on the slab with its adsorbate, and any that ran out of memory. The references' had like inputs, and are left out with their warnings. The first steps were stopped after six on purpose, which the DFT code can call a failure.", "run_times": ["relaxations with a learned potential, and not DFT (76 atoms): 15 s on one shared H100.", "search for poses with the learned potential PET-MAD-S 1.6.0 and D3 (76 atoms): 617 s on 16 vCPUs (Intel Xeon).", "r²SCAN+rVV10 first steps from several poses in the DFT code, 4 runs (76 atoms): 1,095 to 1,752 s each on 8 vCPUs (AMD EPYC, Intel Xeon).", "r²SCAN+rVV10 relaxation, 4 runs (76 atoms): 200 to 1,351 s each on 8 vCPUs (AMD EPYC, Intel Xeon).", "r²SCAN+rVV10 forces at displaced structures, for vibrations, in the DFT code (76 atoms): 6,445 s on 8 vCPUs (Intel Xeon).", "run in the DFT code that needed more memory, 2 runs: 485 to 569 s each on 8 vCPUs (AMD EPYC).", "r²SCAN+rVV10 single point (76 atoms): 262 s on 16 vCPUs (AMD EPYC).", "r²SCAN+rVV10 single point, 2 runs (76 atoms): 471 to 559 s each on 8 vCPUs (AMD EPYC, Intel Xeon).", "rev-vdW-DF2 relaxation, 2 runs (76 atoms): 295 to 1,789 s each on 8 vCPUs (Intel Xeon).", "rev-vdW-DF2 single point, 2 runs (76 atoms): 90 to 128 s each on 8 vCPUs (AMD EPYC, Intel Xeon).", "vdW-DF2 relaxation, 2 runs (76 atoms): 842 to 1,156 s each on 8 vCPUs (Intel Xeon).", "vdW-DF2 single point, 2 runs (76 atoms): 157 to 347 s each on 8 vCPUs (Intel Xeon)."]}